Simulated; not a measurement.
{"formula": "WAl4", "space_group": "Cm", "property": "relaxed structure and ground state", "method": {"name": "HSEsol", "program": "dft", "in_general": "The crystal is relaxed with density functional theory in a plane-wave PAW code, using HSEsol, a hybrid of PBEsol with a quarter of exact exchange at short range, with spin. DFT starts from a learned potential's guess (PET-MAD or PET-OMat) where that lies near the starting structure, and from the starting structure too where the guess goes far. A few collinear magnetic orders are tried wherever a moment survives, and the relaxation keeps the starting symmetry unless such an order lowers it. All this is at 0 K, for perfectly ordered crystals, without zero-point energy, spin–orbit coupling, a Hubbard U or long-range dispersion forces. Here r²SCAN relaxes each crystal first and searches its magnetic orders. HSEsol then relaxes it again on a coarser k-mesh, and its energy is corrected to the usual mesh by the change that r²SCAN shows between the two. In HSE06, where we tested it, that leaves an error of about 2 meV per atom in an insulator, and up to 20 in a metal. Where both functionals give a crystal no moments and a gap of over 0.15 eV, and r²SCAN shows that the coarser mesh displaces its structure, that is corrected in the same way.", "caveats": ["HSEsol keeps HSE06's screening length, which HSE06's authors chose partly by its agreement with 13 solids' measured band gaps."]}, "notes": ["HSEsol began from r²SCAN's result, and ran on a coarser k-mesh. Its energy is corrected to the usual mesh by the change that r²SCAN shows between the two, which in a metal leaves it uncertain by 5 to 20 meV per atom."], "values": {"volume_Å3_per_atom": 15.7, "density_g_per_cm3": 6.17, "formation_energy_eV_per_atom": -0.188, "band_gap_eV": 0.0, "magnetic_order": "none"}, "structure": {"cell": {"a": 5.22, "b": 17.644, "c": 5.19, "beta": 99.87}, "sites": [["W", "2a", 0, 0, 0], ["W", "4b", 0.1573, 0.3629, 0.6594], ["Al", "2a", 0.4863, 0, 0.8405], ["Al", "2a", 0.8428, 0, 0.4801], ["Al", "4b", 0.1727, 0.1175, 0.7756], ["Al", "4b", 0.3023, 0.2353, 0.4103], ["Al", "4b", 0.3065, 0.377, 0.1813], ["Al", "4b", 0.3303, 0.077, 0.3037], ["Al", "4b", 0.4648, 0.2499, 0.9171]], "relaxed_in": "HSEsol", "starting_structure": "a calculated one from the Materials Project", "before_relaxation": {"space_group": "Cm", "cell": {"a": 5.238, "b": 17.684, "c": 5.199, "beta": 99.7}, "sites": [["W", "2a", 0, 0, 0], ["W", "4b", 0.1607, 0.3634, 0.6632], ["Al", "2a", 0.486, 0, 0.8409], ["Al", "2a", 0.8436, 0, 0.4792], ["Al", "4b", 0.1753, 0.1183, 0.7773], ["Al", "4b", 0.2987, 0.2342, 0.4128], ["Al", "4b", 0.3148, 0.3754, 0.1868], ["Al", "4b", 0.3345, 0.077, 0.3039], ["Al", "4b", 0.4672, 0.2497, 0.9216]]}}, "notes_on_the_results": {"notes": ["Relaxed WAl₄: space group Cm, 15 atoms in the primitive cell, 15.70 Å³ per atom, 6.17 g/cm³", "Neighbours: W1 has 10 Al at 2.52 to 2.80 Å and 2 W at 3.33 Å. W2 has 11 Al at 2.52 to 2.82 Å and 1 W at 3.33 Å. Al1 and Al2 have 9 Al at 2.63 to 3.16 Å and 4 W at 2.67 to 2.82 Å. Al3 has 3 W (1 at 2.61, 1 at 2.68 and 1 at 2.72 Å) and 8 Al at 2.63 to 3.08 Å. Al4 has 9 Al at 2.63 to 3.31 Å and 2 W at 2.70 and 2.77 Å. Al5 has 3 W (1 at 2.63, 1 at 2.70 and 1 at 2.74 Å) and 10 Al at 2.66 to 3.34 Å. Al6 has 2 W at 2.52 Å and 10 Al at 2.72 to 3.16 Å [distorted icosahedron]. Al7 has 9 Al at 2.61 to 3.04 Å and 2 W at 2.69 and 2.76 Å.", "Formation energy: −0.188 eV per atom, from bcc W (space group Im-3m) and fcc Al (space group Fm-3m).", "Magnetism: no moments. r²SCAN gives no moments. A start with parallel high spins in HSEsol ends with a net moment of 0.12 μB per formula unit, on 60 k-points. So faint a moment can come from the mesh, and it was tested on two finer ones. On 108 points it dies away. Held at its first size there, it raises the energy by 0.08 meV per atom. On 162 points it dies away. Held at its first size there, it raises the energy by 0.11 meV per atom. So the state without moments is given.", "r²SCAN had relaxed the crystal to 15.85 Å³ per atom.", "Band gap (HSEsol): none, so it is a metal."]}, "run_times": {"this_calculation": ["r²SCAN single point, 8 runs (15 atoms): from 9 s (60 k-points) to 21 s (60 k-points, spin-polarised) on 4 vCPUs (AMD EPYC), summing to 2.4 min.", "r²SCAN single point, 11 runs: from 9 s (15 atoms, 162 k-points, spin-polarised, light settings) to 44 s (15 atoms, 400 k-points, spin-polarised) on 16 vCPUs, summing to 3.8 min.", "r²SCAN relaxation (15 atoms, 216 k-points, 6 steps): 12 s on 16 vCPUs (AMD EPYC).", "HSEsol single point, 8 runs (15 atoms): from 92 s (60 k-points) to 28 min (108 k-points, spin-polarised) on 16 vCPUs (Intel Xeon), summing to 75 min.", "HSEsol single point, 3 runs (15 atoms, 162 k-points, spin-polarised): 11 to 24 min each on 32 vCPUs (Intel Xeon), summing to 53 min.", "HSEsol relaxation, 2 runs (15 atoms, 60 k-points, 5 steps): 5.7 min and 18 min (spin-polarised) on 16 vCPUs (Intel Xeon).", "Together these used 56 vCPU-hours."]}}